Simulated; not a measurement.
{"fragment": "BO", "formula": "BO", "face": "NbSi₂(10-12)", "about": "Part of a survey of atoms and small clusters of C, B, Si and P, some with N or O, which a precursor or co-reactant might leave in the thermal atomic layer deposition of NbSi2 on itself. The slab was cut from the crystal at rev-vdW-DF2's lattice (a = 4.810, c = 6.607 Å), and is 7.6 Å thick, with its lowest 52% of atoms held and Si outermost. In rev-vdW-DF2 it had the lowest surface energy, by only 1 to 3%, of 24 endings of 6 low-index faces that aren't polar, each in its smallest cell, at chemical potentials midway between those of the film's equilibria with its two neighbouring solids. In rev-vdW-DF2's tests of this slab with Cl, CO and an adatom, a finer k-mesh than the energies' moved an energy of adsorption by up to 0.006 eV (0.5%), a wider cell (where the site was the same) by 0.01 eV (1.0%), and more held layers by 0.03 eV (2.5%), where the percentages are of those energies' mean size.", "method": "Plane-wave PAW DFT. rev-vdW-DF2 made the structures and vibrations, from starts that learned potentials proposed, and r²SCAN+rVV10, optB88-vdW and RPBE are single points on those structures. optB88-vdW is close kin to rev-vdW-DF2, so their agreement shows little, and RPBE has no dispersion, so it binds large fragments too weakly. A star marks what is adsorbed. Each fragment is alone in its cell on a clean face, where a film that grows is crowded and rough. Energies are electronic, with no zero-point energy unless they say so. The slab is Nb27Si60, with its lowest 45 atoms held, in a cell of 1.53 nm² by 22.5 Å, with a dipole correction. Its k-mesh is 2×2 shifted for structures and 3×3 shifted for energies, which are extrapolated from a Gaussian smearing of 0.2 eV. Each energy had a search for lower electronic states. rev-vdW-DF2's also tested for a magnet, and the other methods have spin only where it found one. Free molecules and solids were relaxed in rev-vdW-DF2 too, in cells and meshes of their own, and each method has one cutoff for them and the slab. Atoms count as bonded within 1.22 times the sum of their covalent radii plus 0.1 Å, and hollows of different stacking aren't told apart. Wavenumbers are with the slab held still, so by the reduced mass the stretch of a bond to one of its atoms is too low, by up to about half where that atom is much the lighter.", "search": "The learned potential PET-MAD relaxed 40 starts, which were made by docking it at random sites. It then tried 16 changes to the lowest. Another learned potential relaxed 48 more starts. DFT relaxed 5 of the proposed structures.", "known_errors": ["Against 9 binding energies of H, O and small molecules on Ru, Rh and Ir, derived from measurements, the mean absolute error was 0.33 eV (29% of the mean size) in rev-vdW-DF2, 0.49 (43%) in r²SCAN+rVV10, 0.33 (29%) in optB88-vdW and 0.29 (25%) in RPBE. In rev-vdW-DF2, all of them were too strong. RPBE's error is mostly that of NH₃ and two alkanes, which it binds too weakly or not at all. In rev-vdW-DF2, 7 differences between them of over 0.2 eV (0.61 on average) were 25% off, and 100% had the right sign. So rev-vdW-DF2 missed our pass mark (0.2 eV and 25%, with differences under 50% off and 85% right in sign). Trends between faces are barely tested. No measured case had a halogen, a precursor or a large ligand, or was on Mo or a compound.", "No measured case had B, Si, P, a bare cluster or a C–C scission, and the error in an energy of formation grows with each atom.", "A random 75 early fragments were searched again, about three times as hard and from another seed. In rev-vdW-DF2 that found a state over 0.1 eV lower (3% of a mean formation energy) in 6 of them, by at most 0.8 eV. The larger ones among them had had about 50 to 65 starts on PET-MAD, where later ones have 112."], "formation_energy_eV": {"reaction": "BH3(g) + H2O(g) → BO* + 2.5 H2(g)", "rev-vdW-DF2": -1.96, "r²SCAN+rVV10": -1.89, "optB88-vdW": -1.87, "RPBE": -1.33, "range": "0.63 eV, 36% of their mean size (0.09 eV without RPBE)", "signs": "agree"}, "in_rev-vdW-DF2": {"bonded": "B to 2 Nb and 1 Si; O to 1 Nb and 1 Si", "bonds_to_the_slab_Å": {"B1–Nb(s)": [2.22, 2.45], "B1–Si(s)": [2.26], "O2–Si(s)": [1.84], "O2–Nb(s)": [2.33]}, "own_bonds_Å": {"B1–O2": 1.37}, "bader_charge_e": -1.19, "bader_charges_e": {"B1": 0.39, "O2": -1.58}, "work_function_eV": {"clean": 4.98, "with_it": 4.91}, "d_band_centre_of_the_bonded_atoms_when_clean_eV": 0.62, "largest_move_of_a_slab_atom_Å": 0.14, "wavenumbers_cm-1": "224 282 355 388 435 1146", "poses_and_their_eV_above_it_on_the_structures_mesh": [["B to 2 Nb and 1 Si; O to 1 Nb and 1 Si", 0.0], ["B to 2 Nb; O to 1 Nb and 1 Si", 0.13], ["B to 3 Nb and 3 Si; O to 2 Nb", 0.39]], "structure_Å": "B1 0.00 0.00 0.41; O2 0.19 -1.22 0.99; Nb(s) 0.33 1.58 -1.12; Nb(s) 1.75 -1.27 -0.75; Si(s) -2.08 0.52 -0.32; Si(s) -0.65 -2.48 -0.06"}, "run_times": ["a search for a fragment's poses with the learned potential PET-MAD (89 atoms): 169 s on 16 vCPUs (AMD EPYC).", "relaxations with a learned potential, and not DFT (89 atoms): 6 s on one shared H100.", "rev-vdW-DF2 relaxation of a slab, 6 runs (87 to 89 atoms): 33 to 127 s each on 16 vCPUs (AMD EPYC, Intel Xeon).", "rev-vdW-DF2 single point on a slab, with a search for lower electronic states, 3 runs (87 to 89 atoms): 16 to 364 s each on 16 vCPUs (AMD EPYC, Intel Xeon).", "r²SCAN+rVV10 single point on a slab, with a search for lower electronic states, 2 runs (87 to 89 atoms): 126 to 255 s each on 16 vCPUs (AMD EPYC, Intel Xeon).", "optB88-vdW single point on a slab, with a search for lower electronic states, 2 runs (87 to 89 atoms): 36 to 48 s each on 16 vCPUs (AMD EPYC).", "RPBE single point on a slab, with a search for lower electronic states, 2 runs (87 to 89 atoms): 31 to 42 s each on 16 vCPUs (AMD EPYC).", "rev-vdW-DF2 force constants of an adsorbate by finite differences in the DFT code (89 atoms): 161 s on 16 vCPUs (AMD EPYC)."]}